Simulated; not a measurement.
{"formula": "Y2AgCuO4", "space_group": "P-6m2", "property": "electronic permittivity and Born charges", "method": {"name": "HSE06 perturbation theory, with the ions held, on the structure from r²SCAN", "program": "dft", "known_error": "In our tests of HSE06 on 19 crystals without moments, the electronic permittivity was typically 2% from the measured one, and at worst 35% too low."}, "notes": ["The indices and the reflectance, at normal incidence, hold well below the gap and above the vibrations, and the polarisability is by Clausius and Mossotti's relation. A single permittivity is a mean over directions, and the single index and the reflectance follow from the mean electronic permittivity. The principal indices are listed lowest first, and the birefringence is their spread.", "Tensors have x along a and y in the plane of a and b, and a Born tensor is that of the atom at its site's listed position, with a row for each direction of the field. An element's sites are numbered in the structure's order.", "The structure's stability wasn't tested in HSE06.", "The remaining notes are on the crystal's structure and ground state.", "r²SCAN binds monovalent Cu in oxides too weakly against divalent Cu and the metal, by about 0.1 eV for each Cu atom in our test against measurement. So it makes Cu₂O unstable against CuO and Cu, though the real one is stable.", "r²SCAN puts Cu's and Ag's filled d levels too high, so such a compound's gap is typically 0.8 to 1.5 eV too narrow, and can close."], "structure": {"cell": {"a": 3.518, "c": 11.87}, "sites": [["Ag", "1a", 0, 0, 0], ["Y", "2h", "1/3", "2/3", 0.2607], ["Cu", "1f", "2/3", "1/3", 0.5], ["O", "2g", 0, 0, 0.1734], ["O", "2i", "2/3", "1/3", 0.3476]], "relaxed_in": "r²SCAN", "starting_structure": "a calculated one from the Open Quantum Materials Database"}, "values": {"electronic_permittivity": 4.14, "refractive_index": 2.03, "principal_refractive_indices": [1.974, 2.063, 2.063], "birefringence": 0.09, "reflectance_below_the_gap": 0.116, "electronic_polarisability_Å3_per_formula_unit": 15.5, "electronic_permittivity_tensor": [[4.26, 0, 0], [0, 4.26, 0], [0, 0, 3.9]], "born_charges_e": [{"site": "Ag", "mean": 0.75, "tensor": [[0.3, 0, 0], [0, 0.3, 0], [0, 0, 1.64]]}, {"site": "Y", "mean": 3.82, "tensor": [[4.14, 0, 0], [0, 4.14, 0], [0, 0, 3.19]]}, {"site": "Cu", "mean": 0.5, "tensor": [[0.05, 0, 0], [0, 0.05, 0], [0, 0, 1.39]]}, {"site": "O1", "mean": -2.26, "tensor": [[-2.21, 0, 0], [0, -2.21, 0], [0, 0, -2.37]]}, {"site": "O2", "mean": -2.18, "tensor": [[-2.1, 0, 0], [0, -2.1, 0], [0, 0, -2.34]]}]}, "ground_state": {"method": "r²SCAN", "program": "dft", "energy_above_hull_meV_per_atom": 76, "magnetic_order": "none"}, "run_times": {"this_property": ["HSE06 single point (8 atoms, 50 k-points): 8 s on 16 vCPUs (AMD EPYC).", "HSE06 DFPT permittivity and Born charges with their ground state (8 atoms, 50 k-points, further k-points of its own for the field's response): 40 s on 16 vCPUs (Intel Xeon).", "Together these used 13 vCPU-minutes."]}}